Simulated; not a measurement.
{"formula": "InMoO4", "space_group": "C2/c", "property": "a calculation that gave no result", "of": {"calculation": "magnetocrystalline anisotropy", "settings": {"functional": "r2SCAN", "self-consistent": false}}, "method": {"name": "magnetocrystalline anisotropy, for the crystal as relaxed in r²SCAN+U (U = 2.7 eV on Mo)", "program": "dft"}, "notes": ["The remaining notes are on the crystal's structure and ground state.", "The gap in r²SCAN+U may be too narrow, but a U on Mo or W can also open a gap in a crystal that is really a metal.", "r²SCAN+U can choose the wrong magnetic order, or give one to a crystal that really has none.", "A U can give moments to a compound with one d electron that really has none, as it does the metal SrVO₃, and VO₂, whose ions really pair."], "caution": "The crystal's structure or ground state is in some doubt; see the notes after the results.", "structure": {"cell": {"a": 6.893, "b": 10.992, "c": 4.949, "beta": 132.54}, "sites": [["In", "4e", 0, 0.1381, 0.25], ["Mo", "4e", 0, 0.6011, 0.25], ["O", "8f", 0.1663, 0.2959, 0.6614], ["O", "8f", 0.2427, 0.4642, 0.2308]], "relaxed_in": "r²SCAN+U (U = 2.7 eV on Mo)", "starting_structure": "a calculated one from the Alexandria database"}, "ground_state": {"method": "r²SCAN+U", "program": "dft", "energy_above_hull_meV_per_atom": 42, "magnetic_order": "antiferromagnetic"}, "notes_on_the_results": {"notes": ["The anisotropy is not settled, since second variation couldn't be solved, and self-consistent runs alone aren't made for an order of so low a symmetry. The finest k-mesh has 64 points, with a smearing of 0.05 eV.", "The remaining notes are on the crystal's structure and ground state.", "Another structure of this formula, one from Alexandria in space group Cmmm, lies 33 meV per atom below the crystal.", "A U works against bonds between atoms of Mo or W, and favours moments in their place. In this crystal, atoms of Mo or W have moments, and their polyhedra share edges or faces. Not all such neighbours really bond. But if these do, their moments, their couplings and the gap may be false, and a form with shorter bonds may be more stable. An oxide may also seem much more stable than it is: of 36 with such moments, the U lowered the energy above the hull in 28, and by over 100 meV per atom in 11."]}, "run_times": {"this_calculation": ["r²SCAN single point with force-theorem magnetic anisotropy, stopped by an error (24 atoms, 48 k-points, spin-polarised): 54 s on 16 vCPUs (AMD EPYC).", "r²SCAN single point, 2 runs (24 atoms, spin-polarised): 20 s (48 k-points) and 28 s (64 k-points) on 16 vCPUs (AMD EPYC).", "pymatgen, Ewald sums of magnetic dipoles: 3 s on 4 vCPUs (AMD EPYC).", "Together these used 27 vCPU-minutes."]}}